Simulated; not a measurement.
{"formula": "MgMn4O4F6", "space_group": "P1", "property": "band gap", "method": {"name": "HSE06, without phonons or spin–orbit coupling", "program": "dft", "known_error": "In our tests on 44 magnetic insulators of 3d metals, HSE06 missed the measured gap, mostly an edge of absorption, by 0.7 eV on average, and was usually too wide."}, "notes": ["The least direct gap is taken within one spin.", "Excitations within a partly filled d shell can absorb light far below this gap.", "Coordinates of k are in the reciprocal axes of the conventional cell.", "The remaining notes are on the crystal's structure and ground state.", "r²SCAN+U can choose the wrong magnetic order, or give one to a crystal that really has none."], "caution": "The crystal's structure or ground state is in some doubt; see the notes after the results.", "structure": {"cell": {"a": 4.977, "b": 5.905, "c": 6.784, "alpha": 72.93, "beta": 89.76, "gamma": 65.77}, "sites": [["Mg", "1a", 0, 0, 0], ["Mn", "1a", 0.2578, 0.4744, 0.9819], ["Mn", "1a", 0.3041, 0.4803, 0.4841], ["Mn", "1a", 0.6622, 0.6992, 0.2426], ["Mn", "1a", 0.6842, 0.7319, 0.7242], ["O", "1a", 0.0923, 0.5078, 0.7215], ["O", "1a", 0.4051, 0.5473, 0.2059], ["O", "1a", 0.5215, 0.6772, 0.5013], ["O", "1a", 0.8516, 0.7154, 0.9873], ["F", "1a", 0.0512, 0.3588, 0.3924], ["F", "1a", 0.2827, 0.8577, 0.8132], ["F", "1a", 0.2929, 0.0941, 0.0959], ["F", "1a", 0.622, 0.1072, 0.6168], ["F", "1a", 0.6622, 0.3347, 0.9146], ["F", "1a", 0.8779, 0.8903, 0.2832]], "relaxed_in": "r²SCAN+U (U = 1.7 eV on Mn)", "starting_structure": "a calculated one from the Materials Project"}, "values": {"band_gap_eV": 3.49, "gap_type": "between opposite spins", "valence_top_at": "zone-boundary point k = (0.5, 0.5, 0.5)", "conduction_bottom_at": "zone-boundary point k = (0.5, 0, 0)", "least_direct_gap_eV": 3.56, "least_direct_gap_at": "Γ", "sizes_of_the_largest_moments_within_atomic_spheres_μB": {"Mn": 3.31}}, "ground_state": {"method": "r²SCAN+U", "program": "dft", "energy_above_hull_meV_per_atom": 75, "band_gap_eV": 1.87, "magnetic_order": "ferrimagnetic"}, "notes_on_the_results": {"notes": ["The valence top is in the spin of the positive moments, and the conduction bottom in the other.", "The remaining notes are on the crystal's structure and ground state.", "Learned potentials relaxed some other structures of this formula and put them higher, and DFT didn't calculate them, so one may still be lower.", "Its opposed Mn moments are equal, as in an antiferromagnet, and it counts as ferrimagnetic only because no symmetry relates their sites."]}, "run_times": {"this_property": ["HSE06 single point with band energies (15 atoms, 48 k-points, bands at 2 k-points, spin-polarised): 56 s on 16 vCPUs (AMD EPYC)."]}}